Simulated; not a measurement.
{"formula": "NaAg2GeF8", "space_group": "P2/m", "property": "Bader charges", "method": {"name": "r²SCAN+rVV10, with Bader's analysis of the density", "program": "our DFT code", "known_error": "In our tests on over 100 crystals, our DFT code's and VASP's mean charges of an element differed by 0.01 e in the median, and by about 0.3 e at most, in perchlorates, where our DFT code's match a calculation with all the electrons."}, "notes": ["Sites are numbered by element in the order of the structure's list, and are given only where an element's atoms differ by 0.05 e or more.", "A Bader charge is not an oxidation state: in a salt it's usually smaller, and in an alloy it also counts how the atoms share the space.", "Our own script averages the atoms' charges, and gives any maximum of the density on a bond between two like atoms of a non-metal or metalloid to those atoms.", "The remaining notes are on the crystal's structure and ground state.", "Without a U, the gap in r²SCAN+rVV10 of a compound with moments on an open d shell can be several times too narrow.", "r²SCAN+rVV10 can choose the wrong magnetic order, or give one to a crystal that really has none."], "caution": "The crystal's structure or ground state is in some doubt; see the notes after the results.", "values": {"mean_charges_e": {"Na": 0.91, "Ag": 1.06, "Ge": 2.79, "F": -0.73}, "charges_of_unlike_sites_e": {"F1": -0.68, "F2": -0.73, "F3": -0.75}, "mean_basin_volumes_Å3": {"Na": 8.8, "Ag": 17.5, "Ge": 5.5, "F": 14.4}}, "structure": {"cell": {"a": 4.849, "b": 6.799, "c": 5.084, "beta": 95.42}, "sites": [["Na", "1a", 0, 0, 0], ["Ag", "2l", 0.5, 0.2546, 0.5], ["Ge", "1b", 0, 0.5, 0], ["F", "2m", 0.3741, 0, 0.2651], ["F", "2n", 0.3278, 0.5, 0.214], ["F", "4o", 0.1251, 0.3097, 0.7986]], "relaxed_in": "r²SCAN+rVV10", "starting_structure": "a calculated one from the Alexandria database"}, "ground_state": {"method": "r²SCAN+rVV10", "program": "our DFT code", "energy_above_hull_meV_per_atom": 57, "magnetic_order": "antiferromagnetic", "kind_of_order_is_decided_in_this_method": false}, "notes_on_the_results": {"notes": ["The remaining notes are on the crystal's structure and ground state.", "The crystal's relaxation moved far from the starting structure.", "The magnetic order is undecided, since the lowest states are too close to rank with confidence.", "The gap depends on the order: in r²SCAN+rVV10 and on the same k-points, another state, with a net moment of 1.0 μB per formula unit, has a gap that is 0.20 eV narrower."]}, "run_times": {"this_property": ["Our DFT code, r²SCAN+rVV10 single point with Bader charges (24 atoms, 128 k-points, spin-polarised): 33 s on 16 vCPUs (Intel Xeon)."]}}